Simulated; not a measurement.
{"formula": "Pb3Se2S", "space_group": "Immm", "property": "electric field gradients and quadrupole couplings", "method": {"name": "r²SCAN+rVV10", "program": "dft", "known_error": "In our tests on 74 crystals, 83 quadrupole couplings of various elements lay typically 10% from the measured ones, and within 25% four times in five, though small ones can be far off."}, "notes": ["The gradients are for atoms at rest. Vzz is the tensor's principal value of largest size. A coupling is the size of eQVzz/h, for the isotope's tabulated quadrupole moment Q (Stone, IAEA, INDC(NDS)-0833, 2021). A site's number counts its element's sites in the structure's order.", "Spin–orbit coupling is left out, which can move the gradients at and beside Pb. In our tests it moved some heavy elements' by next to nothing, and Bi's in Bi₂Se₃ by over half.", "We haven't compared a gradient at Pb1 and Pb2 with measurement, so the known error doesn't cover it.", "The remaining notes are on the crystal's structure and ground state.", "Without spin–orbit coupling, the gap in r²SCAN+rVV10 of a compound of Pb, Bi or Po can be far wider than the real one, as it is in PbTe and Bi₂Te₃.", "With spin–orbit coupling a gap in r²SCAN+rVV10 is usually too narrow, so it needn't be nearer the real one than the gap without."], "structure": {"cell": {"a": 4.293, "b": 6.08, "c": 12.887}, "sites": [["Pb", "2a", 0, 0, 0], ["Pb", "4i", 0, 0, 0.3395], ["Se", "4j", 0.5, 0, 0.1686], ["S", "2d", 0.5, 0, 0.5]], "relaxed_in": "r²SCAN+rVV10", "starting_structure": "a calculated one from the Alexandria database"}, "values": {"sites": {"Pb1": {"Vzz_1e21_V_per_m2": 10.5, "asymmetry": 0.01}, "Pb2": {"Vzz_1e21_V_per_m2": -4.85, "asymmetry": 0.0}, "Se": {"Vzz_1e21_V_per_m2": -0.92, "asymmetry": 0.39}, "S": {"Vzz_1e21_V_per_m2": 0.78, "asymmetry": 0.39, "Vzz_axis": "along a", "isotope": "33S", "quadrupole_coupling_size_MHz": 1.3, "highest_NQR_line_MHz": 0.667}}}, "ground_state": {"method": "r²SCAN+rVV10", "program": "dft", "energy_above_hull_meV_per_atom": 6, "magnetic_order": "none"}, "notes_on_the_results": {"notes": ["By Löwdin's projections, S's p orbital along the axis of Vzz holds 1.55 electrons, and the two across it 1.57 each on average. These counts move charge from anions to cations, so they compare only between sites with like neighbours, and to about 0.03 electron. In our tests an imbalance of under 0.2 electron followed the gradient poorly."]}, "run_times": {"this_property": ["r²SCAN+rVV10 single point with electric field gradients (6 atoms, 240 k-points): 8 s on 4 vCPUs (AMD EPYC).", "r²SCAN+rVV10 single point (6 atoms, 240 k-points): 16 s on 4 vCPUs (AMD EPYC).", "Together these used 96 vCPU-seconds."]}}